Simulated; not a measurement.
{"series": "Crystals in Pnma with 4 Al, 4 Pt and 4 X in the primitive cell: Hall coefficients", "what_changes": "the element X, and at times its site or the structure's type", "about": "These values are gathered from the members' own records, and the series may have further members that aren't given here. A pair of members is compared in the methods that have both. The methods disagree on it if two put it in opposite orders, each by more than any stated margin, and it's otherwise too close to tell if one is within that margin. Signs are counted likewise. A percentage is null where the mean size is within the margin. Agreement between methods doesn't show that they're right.", "quantities": [{"quantity": "the mean weak-field Hall coefficient at 295 K, for equal mean free paths, in 1e-10 m³/C", "methods_and_checks": ["Plane-wave PAW DFT, on perfect crystals at zero pressure, some of which may really be disordered, or stable only at another pressure or temperature. The main method is r²SCAN. Every method takes the main one's 0 K lattice. The transport is semiclassical, and the scattering isn't calculated: all states are assumed to have equal paths. The mean is a third of the Hall tensor's trace, and is negative for electrons. Our Hall coefficients missed their lab check, which was fixed beforehand for equal paths. In 15 nonmagnetic compounds at room temperature, two of them silicides and none an aluminide, the main method's differed from the measured ones by a median 59%, with one sign wrong, and 5 of 14 elements' signs were wrong too. For equal times the compounds' differed by 57%, with no sign wrong. With the phonons' own scattering they differed by 39%, with no sign wrong, in the 14 that gave a value. Most of the measurements are of films or were read off figures, and three doubtful ones were left out. Other studies of three of our worst misses, which we looked for only afterwards, differ from those used by up to tenfold and lie nearer to ours, so these figures may overstate our errors up to twofold."], "members": [{"member": "CaPtAl (Pnma)", "note": "In HSE06 the program warned of a possible lower state, with a gap or unpaired spins, though true metals can get that warning too. None was searched for. The mean Hall coefficient's sign depends on the scattering: r²SCAN's for equal paths is the opposite of that for equal times, and so may be wrong. In r²SCAN its bands' parts of the mean Hall coefficient for equal paths nearly cancel, so unequal scattering could change even its sign. In r²SCAN its ρλ differs 3.4-fold between directions, so a polycrystal's Hall coefficient can lie far from this mean.", "r²SCAN": -0.516, "PBEsol": -0.382, "LAK": -0.619, "HSE06": -0.474, "r²SCAN with spin–orbit coupling": -0.627}, {"member": "YPtAl (Pnma)", "note": "In HSE06 the program warned of a possible lower state, with a gap or unpaired spins, though true metals can get that warning too. None was searched for. The mean Hall coefficient's sign depends on the scattering: r²SCAN's for equal paths is the opposite of that for equal times, and so may be wrong. In r²SCAN its bands' parts of the mean Hall coefficient for equal paths nearly cancel, so unequal scattering could change even its sign.", "r²SCAN": -0.987, "PBEsol": -0.321, "LAK": -1.06, "HSE06": -0.892, "r²SCAN with spin–orbit coupling": -0.173}, {"member": "LaPtAl (Pnma)", "note": "The mean Hall coefficient's sign depends on the scattering: r²SCAN's for equal paths is the opposite of that for equal times, and so may be wrong. In r²SCAN its bands' parts of the mean Hall coefficient for equal paths nearly cancel, so unequal scattering could change even its sign.", "r²SCAN": -5.22, "PBEsol": -4.63, "LAK": -4.99, "HSE06": -3.66, "r²SCAN with spin–orbit coupling": -6.89}, {"member": "LuPtAl (Pnma)", "note": "In HSE06 the program warned of a possible lower state, with a gap or unpaired spins, though true metals can get that warning too. None was searched for. The mean Hall coefficient's sign depends on the scattering: r²SCAN's for equal paths is the opposite of that for equal times, and so may be wrong. In r²SCAN its bands' parts of the mean Hall coefficient for equal paths nearly cancel, so unequal scattering could change even its sign.", "r²SCAN": -0.242, "PBEsol": 0.078, "LAK": -0.132, "HSE06": -0.204, "r²SCAN with spin–orbit coupling": 0.287}], "agreement": {"margin": 0.05, "all methods": {"on_each_member's_sign": {"agree": 3, "disagree": 1}, "on_each_pair's_order": {"agree": 5, "disagree": 1}}, "PBEsol against r²SCAN": {"on_each_member's_sign": {"agree": 3, "disagree": 1}, "on_each_pair's_order": {"agree": 5, "disagree": 1}, "mean_difference": 0.427, "mean_absolute_difference_as_percent_of_the_mean_size": 24.6, "mean_absolute_difference_in_changes_between_members_as_percent_of_their_mean_size": 12.1}, "LAK against r²SCAN": {"on_each_member's_sign": {"agree": 4, "disagree": 0}, "on_each_pair's_order": {"agree": 6, "disagree": 0}, "mean_difference": 0.041, "mean_absolute_difference_as_percent_of_the_mean_size": 7.4, "mean_absolute_difference_in_changes_between_members_as_percent_of_their_mean_size": 7.7}, "HSE06 against r²SCAN": {"on_each_member's_sign": {"agree": 4, "disagree": 0}, "on_each_pair's_order": {"agree": 6, "disagree": 0}, "mean_difference": 0.434, "mean_absolute_difference_as_percent_of_the_mean_size": 24.9, "mean_absolute_difference_in_changes_between_members_as_percent_of_their_mean_size": 30.0}, "r²SCAN with spin–orbit coupling against r²SCAN": {"on_each_member's_sign": {"agree": 3, "disagree": 1}, "on_each_pair's_order": {"agree": 5, "disagree": 1}, "mean_difference": -0.109, "mean_absolute_difference_as_percent_of_the_mean_size": 44.9, "mean_absolute_difference_in_changes_between_members_as_percent_of_their_mean_size": 52.5}}}, {"quantity": "the mean weak-field Hall coefficient at 295 K, for equal relaxation times, in 1e-10 m³/C", "methods_and_checks": ["Plane-wave PAW DFT, on perfect crystals at zero pressure, some of which may really be disordered, or stable only at another pressure or temperature. The main method is r²SCAN. Every method takes the main one's 0 K lattice. The transport is semiclassical, and the scattering isn't calculated: all states are assumed to have equal times. The mean is a third of the Hall tensor's trace, and is negative for electrons. Our Hall coefficients missed their lab check, which was fixed beforehand for equal paths. In 15 nonmagnetic compounds at room temperature, two of them silicides and none an aluminide, the main method's differed from the measured ones by a median 59%, with one sign wrong, and 5 of 14 elements' signs were wrong too. For equal times the compounds' differed by 57%, with no sign wrong. With the phonons' own scattering they differed by 39%, with no sign wrong, in the 14 that gave a value. Most of the measurements are of films or were read off figures, and three doubtful ones were left out. Other studies of three of our worst misses, which we looked for only afterwards, differ from those used by up to tenfold and lie nearer to ours, so these figures may overstate our errors up to twofold."], "members": [{"member": "CaPtAl (Pnma)", "note": "In HSE06 the program warned of a possible lower state, with a gap or unpaired spins, though true metals can get that warning too. None was searched for. The mean Hall coefficient's sign depends on the scattering: r²SCAN's for equal paths is the opposite of that for equal times, and so may be wrong. In r²SCAN its bands' parts of the mean Hall coefficient for equal paths nearly cancel, so unequal scattering could change even its sign. In r²SCAN its ρλ differs 3.4-fold between directions, so a polycrystal's Hall coefficient can lie far from this mean.", "r²SCAN": 2.1, "PBEsol": 2.26, "LAK": 1.93, "HSE06": 2.16, "r²SCAN with spin–orbit coupling": -0.269}, {"member": "YPtAl (Pnma)", "note": "In HSE06 the program warned of a possible lower state, with a gap or unpaired spins, though true metals can get that warning too. None was searched for. The mean Hall coefficient's sign depends on the scattering: r²SCAN's for equal paths is the opposite of that for equal times, and so may be wrong. In r²SCAN its bands' parts of the mean Hall coefficient for equal paths nearly cancel, so unequal scattering could change even its sign.", "r²SCAN": 1.84, "PBEsol": 2.93, "LAK": 1.27, "HSE06": 2.48, "r²SCAN with spin–orbit coupling": 2.81}, {"member": "LaPtAl (Pnma)", "note": "The mean Hall coefficient's sign depends on the scattering: r²SCAN's for equal paths is the opposite of that for equal times, and so may be wrong. In r²SCAN its bands' parts of the mean Hall coefficient for equal paths nearly cancel, so unequal scattering could change even its sign.", "r²SCAN": 2.32, "PBEsol": 2.94, "LAK": 2.14, "HSE06": 2.09, "r²SCAN with spin–orbit coupling": 3.98}, {"member": "LuPtAl (Pnma)", "note": "In HSE06 the program warned of a possible lower state, with a gap or unpaired spins, though true metals can get that warning too. None was searched for. The mean Hall coefficient's sign depends on the scattering: r²SCAN's for equal paths is the opposite of that for equal times, and so may be wrong. In r²SCAN its bands' parts of the mean Hall coefficient for equal paths nearly cancel, so unequal scattering could change even its sign.", "r²SCAN": 3.66, "PBEsol": 3.65, "LAK": 3.51, "HSE06": 3.62, "r²SCAN with spin–orbit coupling": 3.84}], "agreement": {"margin": 0.05, "all methods": {"on_each_member's_sign": {"agree": 3, "disagree": 1}, "on_each_pair's_order": {"agree": 2, "disagree": 4}}, "PBEsol against r²SCAN": {"on_each_member's_sign": {"agree": 4, "disagree": 0}, "on_each_pair's_order": {"agree": 4, "disagree": 1, "too_close_to_tell": 1}, "mean_difference": 0.465, "mean_absolute_difference_as_percent_of_the_mean_size": 19.0, "mean_absolute_difference_in_changes_between_members_as_percent_of_their_mean_size": 66.2}, "LAK against r²SCAN": {"on_each_member's_sign": {"agree": 4, "disagree": 0}, "on_each_pair's_order": {"agree": 6, "disagree": 0}, "mean_difference": -0.268, "mean_absolute_difference_as_percent_of_the_mean_size": 10.8, "mean_absolute_difference_in_changes_between_members_as_percent_of_their_mean_size": 22.4}, "HSE06 against r²SCAN": {"on_each_member's_sign": {"agree": 4, "disagree": 0}, "on_each_pair's_order": {"agree": 3, "disagree": 3}, "mean_difference": 0.107, "mean_absolute_difference_as_percent_of_the_mean_size": 9.8, "mean_absolute_difference_in_changes_between_members_as_percent_of_their_mean_size": 47.7}, "r²SCAN with spin–orbit coupling against r²SCAN": {"on_each_member's_sign": {"agree": 3, "disagree": 1}, "on_each_pair's_order": {"agree": 4, "disagree": 2}, "mean_difference": 0.11, "mean_absolute_difference_as_percent_of_the_mean_size": 52.2, "mean_absolute_difference_in_changes_between_members_as_percent_of_their_mean_size": 226.7}}}, {"quantity": "the transverse magnetoresistance at 295 K, in 10 T and for a path of 10 nm, in %", "methods_and_checks": ["Plane-wave PAW DFT, on perfect crystals at zero pressure, some of which may really be disordered, or stable only at another pressure or temperature. The main method is r²SCAN. Every method takes the main one's 0 K lattice. The transport is semiclassical, and the scattering isn't calculated: all states are assumed to have equal paths. It's a mean over three axes at right angles, and has no lab check."], "members": [{"member": "CaPtAl (Pnma)", "note": "In HSE06 the program warned of a possible lower state, with a gap or unpaired spins, though true metals can get that warning too. None was searched for.", "r²SCAN": 3.1, "PBEsol": 3.1, "LAK": 3.2, "HSE06": 3.2, "r²SCAN with spin–orbit coupling": 2.8}, {"member": "YPtAl (Pnma)", "note": "In HSE06 the program warned of a possible lower state, with a gap or unpaired spins, though true metals can get that warning too. None was searched for.", "r²SCAN": 2.1, "PBEsol": 2.2, "LAK": 2.0, "HSE06": 2.2, "r²SCAN with spin–orbit coupling": 2.3}, {"member": "LaPtAl (Pnma)", "r²SCAN": 3.6, "PBEsol": 3.7, "LAK": 3.6, "HSE06": 3.6, "r²SCAN with spin–orbit coupling": 4.0}, {"member": "LuPtAl (Pnma)", "note": "In HSE06 the program warned of a possible lower state, with a gap or unpaired spins, though true metals can get that warning too. None was searched for.", "r²SCAN": 1.8, "PBEsol": 1.8, "LAK": 1.9, "HSE06": 1.9, "r²SCAN with spin–orbit coupling": 1.8}], "agreement": {"margin": 0.01, "all methods": {"on_each_member's_sign": {"agree": 4, "disagree": 0}, "on_each_pair's_order": {"agree": 6, "disagree": 0}}, "PBEsol against r²SCAN": {"on_each_member's_sign": {"agree": 4, "disagree": 0}, "on_each_pair's_order": {"agree": 6, "disagree": 0}, "mean_difference": 0.05, "mean_absolute_difference_as_percent_of_the_mean_size": 1.9, "mean_absolute_difference_in_changes_between_members_as_percent_of_their_mean_size": 6.3}, "LAK against r²SCAN": {"on_each_member's_sign": {"agree": 4, "disagree": 0}, "on_each_pair's_order": {"agree": 6, "disagree": 0}, "mean_difference": 0.025, "mean_absolute_difference_as_percent_of_the_mean_size": 2.8, "mean_absolute_difference_in_changes_between_members_as_percent_of_their_mean_size": 10.9}, "HSE06 against r²SCAN": {"on_each_member's_sign": {"agree": 4, "disagree": 0}, "on_each_pair's_order": {"agree": 6, "disagree": 0}, "mean_difference": 0.075, "mean_absolute_difference_as_percent_of_the_mean_size": 2.8, "mean_absolute_difference_in_changes_between_members_as_percent_of_their_mean_size": 4.7}, "r²SCAN with spin–orbit coupling against r²SCAN": {"on_each_member's_sign": {"agree": 4, "disagree": 0}, "on_each_pair's_order": {"agree": 6, "disagree": 0}, "mean_difference": 0.075, "mean_absolute_difference_as_percent_of_the_mean_size": 8.5, "mean_absolute_difference_in_changes_between_members_as_percent_of_their_mean_size": 35.9}}}]}